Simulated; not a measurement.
{"formula": "MnAlSi", "space_group": "I4mm", "property": "dielectric response", "method": {"name": "r²SCAN perturbation theory, at 0 K", "program": "dft", "known_error": "In our tests against measurements, in r²SCAN, electronic permittivities over 5, in transition metals' compounds, were typically 16% too high (12 crystals), and static ones over 40 were from 6 to 130% too high, the largest worst (8, mostly measured at room temperature)."}, "notes": ["In our tests on crystals that have gaps under 1.5 eV and no Pb or Bi, the electronic permittivity was up to 40% off.", "The indices and the reflectance, at normal incidence, hold well below the gap and above the vibrations, and the polarisability is by Clausius and Mossotti's relation. A single permittivity is a mean over directions, and the single index and the reflectance follow from the mean electronic permittivity. The principal indices are listed lowest first, and the birefringence is their spread.", "Tensors have x along a and y in the plane of a and b, and a Born tensor is that of the atom at its site's listed position, with a row for each direction of the field.", "The listed frequencies are harmonic, at Γ and transverse, with each degenerate set given once. Stability away from Γ wasn't calculated.", "The static permittivity is for a cell that keeps its shape, so it leaves out any part from a piezoelectric strain.", "The remaining notes are on the crystal's structure and ground state.", "In an intermetallic compound, boride, carbide or silicide of a transition metal, the gap in r²SCAN can be too wide as well as too narrow."], "values": {"static_permittivity": 41.1, "electronic_permittivity": 19.0, "ionic_permittivity": 22.0, "refractive_index": 4.36, "principal_refractive_indices": [4.341, 4.341, 4.407], "birefringence": 0.066, "reflectance_below_the_gap": 0.393, "electronic_polarisability_Å3_per_formula_unit": 7.29, "static_permittivity_tensor": [[43.2, 0, 0], [0, 43.2, 0], [0, 0, 36.8]], "electronic_permittivity_tensor": [[18.8, 0, 0], [0, 18.8, 0], [0, 0, 19.4]], "born_charges_e": [{"site": "Mn", "mean": -6.64, "tensor": [[-6.99, 0, 0], [0, -6.99, 0], [0, 0, -5.94]]}, {"site": "Al", "mean": 3.05, "tensor": [[3.14, 0, 0], [0, 3.14, 0], [0, 0, 2.86]]}, {"site": "Si", "mean": 3.59, "tensor": [[3.85, 0, 0], [0, 3.85, 0], [0, 0, 3.07]]}], "infrared_active_frequencies_cm-1": [314, 319, 360, 512], "permittivity_that_each_adds": [14.9, 5.79, 1.37, 0.0], "other_optical_frequencies_cm-1": [], "highest_polar_longitudinal_frequency_cm-1": 512}, "structure": {"cell": {"a": 2.998, "c": 7.924}, "sites": [["Mn", "2a", 0, 0, 0], ["Al", "2a", 0, 0, 0.3272], ["Si", "2a", 0, 0, 0.6419]], "relaxed_in": "r²SCAN", "starting_structure": "a calculated one from the Alexandria database"}, "ground_state": {"method": "r²SCAN", "program": "dft", "energy_above_hull_meV_per_atom": 29, "magnetic_order": "none"}, "notes_on_the_results": {"notes": ["Of the 22.0 that the ions add to the mean permittivity, 14.9 comes from the vibration at 314 cm⁻¹ (kinetic energy 46% Mn and 45% Al) and 5.79 from that at 319 cm⁻¹ (50% Mn, 26% Si and 24% Al). The polar vibrations' mean frequency, weighted by what each adds and taken over inverse squares, is 318 cm⁻¹.", "The lowest optical vibration's kinetic energy is 46% Mn and 45% Al, and the highest one's 52% Al and 48% Si.", "The remaining notes are on the crystal's structure and ground state.", "The crystal lies 29 meV per atom above another structure of this formula, one from our own calculations in space group P4/nmm."]}, "run_times": {"this_property": ["r²SCAN DFPT Γ-point phonons, permittivity and Born charges with their ground state (3 atoms, 800 k-points, 1,600-point k-mesh for the field's response in a reduced basis): 3.0 min on 4 vCPUs (Intel Xeon)."]}}